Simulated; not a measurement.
{"formula": "Y2Ge2O7", "space_group": "Fd-3m", "property": "band gap under pressure", "method": {"name": "r²SCAN, from cells of slightly less and more volume with the shape and atoms relaxed, at 0 K", "program": "dft", "known_error": "In our tests of r²SCAN on nine mostly stiff crystals without moments, the gap's dE/d ln V was on average 1.0 eV from the measured one and its dE/dP 7 meV per GPa, though a soft crystal's error per GPa can be many times that."}, "notes": ["The remaining notes are on the crystal's structure and ground state.", "The gap in r²SCAN is typically 20 to 30% too narrow, by our tests."], "structure": {"origin_choice": 2, "cell": {"a": 9.915}, "sites": [["Y", "16c", 0, 0, 0], ["Ge", "16d", 0.5, 0.5, 0.5], ["O", "8a", 0.125, 0.125, 0.125], ["O", "48f", 0.4236, 0.125, 0.125]], "relaxed_in": "r²SCAN", "starting_structure": "a calculated one from the Materials Project"}, "values": {"gap_slope_with_pressure_meV_per_GPa": 62.5, "gap_slope_with_log_volume_eV": -13.5, "least_direct_gap_slope_with_log_volume_eV": -12.9, "hydrostatic_bulk_modulus_GPa": 216}, "ground_state": {"method": "r²SCAN", "program": "dft", "energy_above_hull_meV_per_atom": 0, "band_gap_eV": 4.1, "magnetic_order": "none"}, "notes_on_the_results": {"notes": ["With 2% less and more volume (steps of 0.02 in ln V), and the shape and atoms relaxed, the pressure changes by +4.51 and −4.13 GPa, which is a bulk modulus of 216 GPa.", "The r²SCAN gap changes by +273 meV when squeezed and by −266 meV when stretched, so dE/d ln V is −13.48 eV and dE/dP is 62.5 meV per GPa.", "The least direct gap changes by +261 meV when squeezed and by −255 meV when stretched, so its dE/d ln V is −12.91 eV and its dE/dP is 59.8 meV per GPa."]}, "run_times": {"this_property": ["r²SCAN relaxation in a fixed cell, 3 runs (22 atoms, 6×6×6 k-mesh): from 6 s (1 step) to 9 s (3 steps) on 16 vCPUs (AMD EPYC), summing to 23 s.", "r²SCAN single point with band energies, 3 runs (22 atoms, 4×4×4 k-mesh): from 9 s (bands at 9 k-points) to 13 s (bands at 23 k-points) on 4 vCPUs (AMD EPYC), summing to 31 s.", "Together these used 8.2 vCPU-minutes."]}}